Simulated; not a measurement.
{"fragment": "SiCl3CH3", "formula": "SiCH3Cl3", "face": "CoSi₂(110)", "about": "Part of a network of reactions for the thermal atomic layer deposition of CoSi2 on itself. The slab was cut from the crystal at rev-vdW-DF2's lattice (a = 5.349 Å), and is 7.6 Å thick, with its lowest 60% of atoms held and Co and Si outermost. In rev-vdW-DF2 its surface energy is 16% above that of the lowest face that was tried, (111), at chemical potentials midway between those of the film's equilibria with its two neighbouring solids. In rev-vdW-DF2's tests of this slab with Cl, CO and an adatom, a finer k-mesh than the energies' moved an energy of adsorption by up to 0.03 eV (1.8%), a wider cell (where the site was the same) by 0.02 eV (1.3%), and more held layers by 0.03 eV (1.8%), where the percentages are of those energies' mean size.", "method": "Plane-wave PAW DFT. rev-vdW-DF2 made the structures and vibrations, from starts that learned potentials proposed, and r²SCAN+rVV10, optB88-vdW and RPBE are single points on those structures. optB88-vdW is close kin to rev-vdW-DF2, so their agreement shows little, and RPBE has no dispersion, so it binds large fragments too weakly. A star marks what is adsorbed. Each fragment is alone in its cell on a clean face, where a film that grows is crowded and rough. Energies are electronic, with no zero-point energy unless they say so. The slab is Co30Si60, with its lowest 54 atoms held, in a cell of 1.21 nm² by 27.5 Å, with a dipole correction. Its k-mesh is 2×2 shifted for structures and 3×3 shifted for energies, which are extrapolated from a Gaussian smearing of 0.2 eV. Each energy had a search for lower electronic states. rev-vdW-DF2's also tested for a magnet, and the other methods have spin only where it found one. Free molecules and solids were relaxed in rev-vdW-DF2 too, in cells and meshes of their own, and each method has one cutoff for them and the slab. Atoms count as bonded within 1.22 times the sum of their covalent radii plus 0.1 Å, and hollows of different stacking aren't told apart. Wavenumbers are with the slab held still, so by the reduced mass the stretch of a bond to one of its atoms is too low, by up to about half where that atom is much the lighter.", "search": "The learned potential PET-MAD relaxed 112 starts, which were made by bringing the free molecule down onto the face, so a form that lies behind a barrier isn't among them. It then tried 96 changes to the lowest. Another learned potential relaxed 144 more starts. DFT relaxed 5 of the proposed structures.", "known_errors": ["Against 9 binding energies of H, O and small molecules on Ru, Rh and Ir, derived from measurements, the mean absolute error was 0.33 eV (29% of the mean size) in rev-vdW-DF2, 0.49 (43%) in r²SCAN+rVV10, 0.33 (29%) in optB88-vdW and 0.29 (25%) in RPBE. In rev-vdW-DF2, all of them were too strong. RPBE's error is mostly that of NH₃ and two alkanes, which it binds too weakly or not at all. In rev-vdW-DF2, 7 differences between them of over 0.2 eV (0.61 on average) were 25% off, and 100% had the right sign. So rev-vdW-DF2 missed our pass mark (0.2 eV and 25%, with differences under 50% off and 85% right in sign). Trends between faces are barely tested. No measured case had a halogen, a precursor or a large ligand, or was on Mo or a compound.", "A random 75 early fragments were searched again, about three times as hard and from another seed. In rev-vdW-DF2 that found a state over 0.1 eV lower (3% of a mean formation energy) in 6 of them, by at most 0.8 eV. The larger ones among them had had about 50 to 65 starts on PET-MAD, where later ones have 112."], "adsorption_energy_eV": {"reaction": "SiCl3CH3(g) → SiCl3CH3*", "rev-vdW-DF2": -0.48, "r²SCAN+rVV10": -0.53, "optB88-vdW": -0.59, "RPBE": 0.26, "range": "0.85 eV, 183% of their mean size (0.11 eV without RPBE)", "signs": "differ, but only by RPBE's"}, "formation_energy_eV": {"reaction": "CH4(g) + SiH4(g) + 3 HCl(g) → SiCl3CH3* + 4 H2(g)", "rev-vdW-DF2": -2.86, "r²SCAN+rVV10": -3.02, "optB88-vdW": -3.05, "RPBE": -1.7, "range": "1.35 eV, 51% of their mean size (0.19 eV without RPBE)", "signs": "agree"}, "desorption": {"about": "Whole, by detailed balance with an ideal gas, assuming that every collision sticks with no barrier, on 15 sites a nm². It may react sooner. The adsorbate's atoms vibrate harmonically on a rigid slab, with imaginary modes and those under 50 cm⁻¹ raised to that, which understates the entropy of what is loosely bound.", "°C": [200, 300, 400], "rev-vdW-DF2_zero_point_change_on_adsorbing_eV": 0.01, "free_energy_of_adsorption_at_10_Pa_eV": {"rev-vdW-DF2": [0.74, 0.98, 1.22], "r²SCAN+rVV10": [0.68, 0.92, 1.16], "optB88-vdW": [0.63, 0.87, 1.1]}, "log10_rate_constant_per_s": {"rev-vdW-DF2": [11.7, 12.4, 12.8], "r²SCAN+rVV10": [11.1, 11.9, 12.4], "optB88-vdW": [10.5, 11.4, 12.0], "range": [1.2, 1.0, 0.8]}, "unbound_at_this_structure_or_too_weakly_bound_for_a_rate_in": ["RPBE"]}, "in_rev-vdW-DF2": {"bonded": "Cl to 1 Co", "bonds_to_the_slab_Å": {"Cl6–Co(s)": [2.6]}, "own_bonds_Å": {"C1–H2": 1.1, "C1–H3": 1.1, "C1–H4": 1.1, "C1–Si5": 1.84, "Si5–Cl6": 2.1, "Si5–Cl7": 2.05, "Si5–Cl8": 2.05}, "bader_charge_e": -0.02, "bader_charges_e": {"C1": -0.77, "H2": 0.05, "H3": 0.05, "H4": 0.05, "Si5": 2.81, "Cl6": -0.73, "Cl7": -0.73, "Cl8": -0.74}, "work_function_eV": {"clean": 5.09, "with_it": 4.78}, "d_band_centre_of_the_bonded_atoms_when_clean_eV": -1.17, "largest_move_of_a_slab_atom_Å": 0.12, "wavenumbers_cm-1": "12 24 34 48 53 64 150 157 166 206 209 217 411 510 557 741 787 793 1243 1386 1389 2935 3018 3034", "structure_Å": "C1 0.00 0.00 3.54; H2 -0.20 -0.27 2.49; H3 -0.59 -0.65 4.20; H4 -0.30 1.05 3.70; Si5 1.79 -0.21 3.91; Cl6 2.95 1.05 2.70; Cl7 2.24 0.33 5.84; Cl8 2.43 -2.13 3.60; Co(s) 2.66 0.85 0.12"}, "run_times": ["a search for a fragment's poses with the learned potential PET-MAD (98 atoms): 860 s on 16 vCPUs (AMD EPYC).", "relaxations with a learned potential, and not DFT (98 atoms): 20 s on one shared H100.", "rev-vdW-DF2 relaxation of a slab, 6 runs (90 to 98 atoms): 25 to 397 s each on 16 vCPUs (AMD EPYC, Intel Xeon).", "rev-vdW-DF2 single point on a slab, with a search for lower electronic states, 3 runs (90 to 98 atoms): 54 to 662 s each on 16 vCPUs (Intel Xeon).", "r²SCAN+rVV10 single point on a slab, with a search for lower electronic states, 2 runs (90 to 98 atoms): 262 to 471 s each on 16 vCPUs (Intel Xeon).", "optB88-vdW single point on a slab, with a search for lower electronic states, 2 runs (90 to 98 atoms): 45 to 86 s each on 16 vCPUs (AMD EPYC).", "RPBE single point on a slab, with a search for lower electronic states, 2 runs (90 to 98 atoms): 65 to 91 s each on 16 vCPUs (AMD EPYC, Intel Xeon).", "rev-vdW-DF2 force constants of an adsorbate by finite differences in the DFT code, 2 runs (98 atoms): 420 to 523 s each on 16 vCPUs (AMD EPYC, Intel Xeon)."]}